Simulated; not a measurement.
{"fragment": "SiHN(CH3)2", "formula": "SiC2H7N", "face": "NiSi₂(111)", "about": "Part of a network of reactions for the thermal atomic layer deposition of NiSi2 on itself. The slab was cut from the crystal at rev-vdW-DF2's lattice (a = 5.437 Å), and is 10.9 Å thick, with its lowest 50% of atoms held and Si outermost. In rev-vdW-DF2 it had the lowest surface energy of 18 endings of 9 low-index faces that aren't polar, each in its smallest cell, at chemical potentials midway between those of the film's equilibria with its two neighbouring solids. In rev-vdW-DF2's tests of this slab with Cl, CO and an adatom, a finer k-mesh than the energies' moved an energy of adsorption by up to 0.02 eV (2.5%), a wider cell (where the site was the same) by 0.009 eV (1.1%), and more held layers by 0.01 eV (1.2%), where the percentages are of those energies' mean size.", "method": "Plane-wave PAW DFT. rev-vdW-DF2 made the structures and vibrations, from starts that learned potentials proposed, and r²SCAN+rVV10, optB88-vdW and RPBE are single points on those structures. optB88-vdW is close kin to rev-vdW-DF2, so their agreement shows little, and RPBE has no dispersion, so it binds large fragments too weakly. A star marks what is adsorbed. Each fragment is alone in its cell on a clean face, where a film that grows is crowded and rough. Energies are electronic, with no zero-point energy unless they say so. The slab is Ni36Si72, with its lowest 54 atoms held, in a cell of 1.15 nm² by 27.5 Å, with a dipole correction. Its k-mesh is 2×2 shifted for structures and 3×3 shifted for energies, which are extrapolated from a Gaussian smearing of 0.2 eV. Each energy had a search for lower electronic states. rev-vdW-DF2's also tested for a magnet, and the other methods have spin only where it found one. Free molecules and solids were relaxed in rev-vdW-DF2 too, in cells and meshes of their own, and each method has one cutoff for them and the slab. Atoms count as bonded within 1.22 times the sum of their covalent radii plus 0.1 Å, and hollows of different stacking aren't told apart. Wavenumbers are with the slab held still, so by the reduced mass the stretch of a bond to one of its atoms is too low, by up to about half where that atom is much the lighter.", "search": "The learned potential PET-MAD relaxed 112 starts, which were made by docking it at random sites. It then tried 64 changes to the lowest. Another learned potential relaxed 144 more starts. DFT relaxed 3 of the proposed structures.", "known_errors": ["Against 9 binding energies of H, O and small molecules on Ru, Rh and Ir, derived from measurements, the mean absolute error was 0.33 eV (29% of the mean size) in rev-vdW-DF2, 0.49 (43%) in r²SCAN+rVV10, 0.33 (29%) in optB88-vdW and 0.29 (25%) in RPBE. In rev-vdW-DF2, all of them were too strong. RPBE's error is mostly that of NH₃ and two alkanes, which it binds too weakly or not at all. In rev-vdW-DF2, 7 differences between them of over 0.2 eV (0.61 on average) were 25% off, and 100% had the right sign. So rev-vdW-DF2 missed our pass mark (0.2 eV and 25%, with differences under 50% off and 85% right in sign). Trends between faces are barely tested. No measured case had a halogen, a precursor or a large ligand, or was on Mo or a compound.", "A random 75 early fragments were searched again, about three times as hard and from another seed. In rev-vdW-DF2 that found a state over 0.1 eV lower (3% of a mean formation energy) in 6 of them, by at most 0.8 eV. The larger ones among them had had about 50 to 65 starts on PET-MAD, where later ones have 112."], "first_starts_that_became_something_else_on_PET-MAD": {"SiN(CH3)2* + H*": 2}, "formation_energy_eV": {"reaction": "2 CH4(g) + NH3(g) + SiH4(g) → SiHN(CH3)2* + 4 H2(g)", "rev-vdW-DF2": 0.7, "r²SCAN+rVV10": 0.81, "optB88-vdW": 0.72, "RPBE": 2.13, "range": "1.43 eV, 131% of their mean size (0.11 eV without RPBE)", "signs": "agree"}, "in_rev-vdW-DF2": {"bonded": "N to 1 Si; Si to 1 Ni and 2 Si", "bonds_to_the_slab_Å": {"N5–Si(s)": [2.01], "Si10–Ni(s)": [2.34], "Si10–Si(s)": [2.44, 2.44]}, "own_bonds_Å": {"C1–N5": 1.49, "N5–C6": 1.49, "N5–Si10": 1.89, "Si10–H11": 1.5}, "bader_charge_e": -0.1, "bader_charges_e": {"C1": 0.27, "N5": -1.48, "C6": 0.27, "Si10": 1.27}, "work_function_eV": {"clean": 4.74, "with_it": 3.87}, "d_band_centre_of_the_bonded_atoms_when_clean_eV": -2.67, "largest_move_of_a_slab_atom_Å": 0.17, "wavenumbers_cm-1": "94 117 150 196 219 228 242 274 321 347 427 484 531 703 870 998 1074 1094 1149 1200 1387 1413 1414 1424 1435 1442 2055 2923 2925 2999 2999 3015 3018", "poses_and_their_eV_above_it_on_the_structures_mesh": [["N to 1 Si; Si to 1 Ni and 2 Si", 0.0], ["N to 1 Si; Si to 2 Si", 0.14], ["Si to 1 Ni and 2 Si", 0.38]], "structure_Å": "C1 0.00 0.00 2.63; H2 -0.44 0.23 3.61; H3 0.96 -0.53 2.76; H4 0.19 0.94 2.09; N5 -0.94 -0.86 1.86; C6 -1.21 -2.10 2.63; H7 -0.28 -2.66 2.77; H8 -1.93 -2.73 2.09; H9 -1.64 -1.83 3.61; Si10 -2.53 0.06 1.41; H11 -3.08 0.38 2.78; Si(s) -0.29 -1.23 -0.01; Ni(s) -2.19 -0.13 -0.90; Si(s) -4.12 -1.24 0.10; Si(s) -2.19 2.09 0.10"}, "run_times": ["a search for a fragment's poses with the learned potential PET-MAD (119 atoms): 690 s on 16 vCPUs (Intel Xeon).", "relaxations with a learned potential, and not DFT (119 atoms): 20 s on one shared H100.", "rev-vdW-DF2 relaxation of a slab, 4 runs (108 to 119 atoms): 33 to 269 s each on 16 vCPUs (AMD EPYC).", "rev-vdW-DF2 single point on a slab, with a search for lower electronic states, 3 runs (108 to 119 atoms): 26 to 331 s each on 16 vCPUs (AMD EPYC).", "r²SCAN+rVV10 single point on a slab, with a search for lower electronic states, 2 runs (108 to 119 atoms): 128 to 333 s each on 16 vCPUs (AMD EPYC, Intel Xeon).", "optB88-vdW single point on a slab, with a search for lower electronic states, 2 runs (108 to 119 atoms): 47 to 65 s each on 16 vCPUs (AMD EPYC).", "RPBE single point on a slab, with a search for lower electronic states, 2 runs (108 to 119 atoms): 45 to 52 s each on 16 vCPUs (AMD EPYC).", "rev-vdW-DF2 force constants of an adsorbate by finite differences in the DFT code, 2 runs (119 atoms): 1,011 to 1,887 s each on 16 vCPUs (Intel Xeon)."]}